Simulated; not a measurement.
{"formula": "K7PaP4", "space_group": "Pmn2_1", "property": "relaxed structure and formation energy", "method": {"name": "r²SCAN+rVV10", "program": "dft", "known_error": "On compounds of Pa to Cm in our tests, with or without rVV10, it missed over 50 measured formation enthalpies by 0.07 to 0.08 eV per atom and 147 volumes by 2.2% on average. Its competing phases and elements may have used any of our builds. Put on one zero, their energies agreed within 0.13 meV per atom in nine of ten, but about one magnetic run in fifty ended in another state."}, "notes": ["DFT took every step of the relaxation. No distortion of lower symmetry was looked for, except any that an order of spins or orbitals brings, so the crystal may be unstable against one.", "The values with spin–orbit coupling rest on a further run, with no atom moved. All the others leave it out. With Pa to Cm we haven't tested the coupling's effect on the formation energy against measurement, and it can differ much between functionals and between programs.", "The hull is built from a list of measured and predicted phases of these elements, in the same method. Most of those were relaxed by a learned potential and then loosely by DFT, which in a few left the potential's cell as it was.", "In our tests the cohesive energies of Th to Cm missed by up to 1 eV per atom.", "A label such as K1 counts that element's sites, in the structure's order.", "Our list of phases has no other structure of this formula, so none was compared.", "Few compounds of Pa have been made, so a missing competing phase is likelier than usual.", "Protactinium has no stable isotope, so this crystal is radioactive.", "The gap in r²SCAN+rVV10 is typically 20 to 30% too narrow, by our tests.", "With spin–orbit coupling a gap in r²SCAN+rVV10 is usually too narrow, so it needn't be nearer the real one than the gap without."], "caution": "Some of these results are doubtful; see the notes after them.", "values": {"formation_energy_eV_per_atom": -0.618, "energy_above_hull_meV_per_atom": 0, "cohesive_energy_eV_per_atom": 2.91, "band_gap_eV": 1.41, "gap_is_direct": true, "least_direct_gap_eV": 1.41, "density_g_per_cm3": 2.75, "volume_Å3_per_atom": 31.63, "magnetic_order": "none", "formation_energy_with_spin_orbit_eV_per_atom": -0.626, "band_gap_with_spin_orbit_eV": 1.28, "least_direct_gap_with_spin_orbit_eV": 1.29, "dimensions_of_bonding": 3, "is_polar": true, "nearest_neighbours_Å": {"Pa–P": 2.62, "K–P": 3.15, "K–K": 3.28}, "neighbours": {"K1": "6 K at 3.28 to 3.93 Å, 6 P at 3.58 to 3.80 Å and 1 Pa at 3.60 Å", "K2": "4 P (1 at 3.15, 2 at 3.27 and 1 at 3.68 Å) and 5 K (1 at 3.28, 2 at 3.56 and 2 at 3.66 Å)", "K3": "3 P (1 at 3.21 and 2 at 3.43 Å) and 5 K (2 at 3.53, 2 at 3.84 and 1 at 3.93 Å) [2 more P at 4.03 Å]", "K4": "6 P at 3.39 to 3.93 Å, 4 K (1 at 3.56, 1 at 3.66 and 2 at 3.79 Å) and 2 Pa at 3.73 and 3.90 Å [KP₆ octahedron, uneven bonds, angles 65 to 104°]", "K5": "4 P at 3.19 to 3.30 Å and 6 K at 3.53 to 3.84 Å", "Pa": "4 P (1 at 2.62, 1 at 2.64 and 2 at 2.67 Å) and 1 K at 3.60 Å [PaP₄ tetrahedron, angles 104 to 114°]", "P1": "1 Pa at 2.64 Å and 8 K at 3.24 to 3.68 Å", "P2 and P3": "1 Pa at 2.62 to 2.67 Å and 9 K at 3.15 to 4.03 Å"}, "lowest_mixture_of_other_formulas": [{"formula": "K3P", "space_group": "P6_3/mmc", "share_of_atoms": 0.667, "formation_energy_eV_per_atom": -0.36, "structure_is_from": "the Materials Project"}, {"formula": "KPaP2", "space_group": "R-3m", "share_of_atoms": 0.333, "formation_energy_eV_per_atom": -1.041, "structure_is_from": "Alexandria"}], "energy_above_that_mixture_meV_per_atom": -31}, "structure": {"cell": {"a": 10.153, "b": 9.222, "c": 8.107}, "sites": [["K", "2a", 0, 0.0502, 0], ["K", "2a", 0, 0.3418, 0.2308], ["K", "2a", 0, 0.9274, 0.4636], ["K", "4b", 0.2125, 0.547, 0.49], ["K", "4b", 0.2188, 0.1666, 0.6659], ["Pa", "2a", 0, 0.6787, 0.8616], ["P", "2a", 0, 0.4007, 0.782], ["P", "2a", 0, 0.6805, 0.1853], ["P", "4b", 0.2156, 0.8217, 0.767]], "relaxed_in": "r²SCAN+rVV10", "before_relaxation": {"source": "a guess, made by putting other elements into another crystal's structure, and relaxing or resizing it with learned potentials", "space_group": "Pmn2_1", "cell": {"a": 10.345, "b": 9.291, "c": 8.342}, "sites": [["K", "2a", 0, 0.0452, 0], ["K", "2a", 0, 0.3381, 0.2331], ["K", "2a", 0, 0.9166, 0.4799], ["K", "4b", 0.2094, 0.5486, 0.5035], ["K", "4b", 0.221, 0.1668, 0.6721], ["Pa", "2a", 0, 0.6729, 0.8791], ["P", "2a", 0, 0.3972, 0.8008], ["P", "2a", 0, 0.6794, 0.1944], ["P", "4b", 0.2092, 0.8156, 0.7824]]}}, "notes_on_the_results": {"notes": ["Started from a learned potential's guess instead, DFT ends with 12 of the 24 atoms over 0.15 Å from the places that are given, by up to 0.69 Å for K. That is 40 meV lower for all 24 atoms together.", "The formation energy is relative to bcc K, tetragonal Pa and black P (measured enthalpies usually start from red P or else from white P, which lies higher).", "No moments survive from a start with parallel spins.", "The band gap is direct, at Γ."]}, "run_times": {"relaxation_and_ground_state": ["The learned potential PET-MAD, first guess at the structure, which DFT may not use (24 atoms): 17 s on 4 vCPUs (AMD EPYC).", "r²SCAN+rVV10 single point, 4 runs (24 atoms): from 8 s to 26 s (both of those: 54 k-points) on 16 vCPUs, summing to 70 s.", "r²SCAN+rVV10 single point (24 atoms, 8 k-points): 26 s on 4 vCPUs (Intel Xeon).", "r²SCAN+rVV10 relaxation, 3 runs (24 atoms): from 15 s (8 k-points, 5 steps) to 42 s (3×3×3 k-mesh, 6 steps) on 16 vCPUs (Intel Xeon), summing to 74 s.", "r²SCAN+rVV10 single point with band energies, 2 runs (24 atoms, 3×3×3 k-mesh): 7 s (bands at 8 k-points) and 14 s (bands at 47 k-points) on 16 vCPUs (AMD EPYC).", "r²SCAN+rVV10+SOC single point with band energies, 2 runs (24 atoms, 8 k-points): 19 s (bands at 12 k-points) and 56 s (with a search for the band edges over many further k-points) on 16 vCPUs.", "Together these used 67 vCPU-minutes."]}}